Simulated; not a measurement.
{"formula": "C6H12O2N2", "space_group": "P-1", "property": "effective masses", "method": {"name": "r²SCAN+rVV10 without spin–orbit coupling or phonons, as the bare bands' conductivity masses, averaged over each edge's carriers at 300 K", "program": "The DFT code and BoltzTraP2 26.3.1"}, "notes": ["A carrier's mass is the harmonic mean over directions.", "The distance to the next band is the least at one k-point, among the states within 0.1 eV of the edge.", "Coordinates of k are in the reciprocal axes of the conventional cell.", "The remaining notes are on the crystal's structure and ground state.", "In a crystal of molecules, the gap in r²SCAN+rVV10 was typically 35 to 45% narrower than by G₀W₀ in our tests."], "caution": "Some of these results are doubtful; see the notes after them.", "values": {"electron_mass_mₑ": 1.2, "electron_masses_by_direction_mₑ": {"at 15° from [1−10]": 0.69, "at 12° from [111]": 1.1, "at 21° from [11−1]": 4.5}, "electron_density_of_states_mass_mₑ": 1.7, "effective_density_of_conduction_states_at_300_K_per_cm3": 5.6e+19, "conduction_bottom_at": "zone-boundary point k = (0, 0.5, 0.5)", "distance_to_the_next_conduction_band_eV": 0.68, "hole_mass_mₑ": 5.3, "hole_masses_by_direction_mₑ": {"at 15° from [101]": 3.2, "at 7° from [10−1]": 5.9, "at 6° from the normal to the ac plane": 12}, "hole_density_of_states_mass_mₑ": 6.3, "effective_density_of_valence_states_at_300_K_per_cm3": 4e+20, "valence_top_at": "Γ", "distance_to_the_next_valence_band_eV": 0.06}, "structure": {"cell": {"a": 5.066, "b": 5.346, "c": 6.978, "alpha": 66.83, "beta": 85.87, "gamma": 72.36}, "sites": [["C", "2i", 0.0441, 0.4418, 0.4154], ["C", "2i", 0.1025, 0.7751, 0.808], ["C", "2i", 0.1901, 0.6259, 0.6592], ["H", "2i", 0.1158, 0.5959, 0.2829], ["H", "2i", 0.2213, 0.2488, 0.4753], ["H", "2i", 0.2778, 0.7628, 0.5254], ["H", "2i", 0.2448, 0.9489, 0.9761], ["H", "2i", 0.3611, 0.4312, 0.7357], ["H", "2i", 0.4994, 0.788, 0.8425], ["O", "2i", 0.1434, 0.1568, 0.1446], ["N", "2i", 0.2991, 0.8361, 0.8825]], "relaxed_in": "r²SCAN+rVV10", "starting_structure": "a measured one from the Crystallography Open Database"}, "ground_state": {"method": "r²SCAN+rVV10", "program": "dft", "energy_above_hull_meV_per_atom": 61, "magnetic_order": "none"}, "notes_on_the_results": {"notes": ["The remaining notes are on the crystal's structure and ground state.", "Its volume ends 9% smaller than in the measured structure from which it began. The calculation leaves out thermal and zero-point expansion.", "Learned potentials relaxed some other structures of this formula and put them higher, and DFT didn't calculate them, so one may still be lower."], "on_the_method": {"known_error": "We have no test on crystals of molecules or on bands as narrow as its holes', whose masses depend strongly on the functional, and whose real carriers often hop as small polarons."}}, "run_times": {"this_property": ["r²SCAN+rVV10 single point with band energies, 5 runs (22 atoms, 72 k-points): from 4 s (bands at 181 k-points) to 10 s (bands at 320 k-points) on 16 vCPUs, summing to 40 s.", "BoltzTraP2, band interpolation and Boltzmann transport (22 atoms, 5 bands, 707 irreducible k-points): 15 s on 4 vCPUs (AMD EPYC).", "Together these used 12 vCPU-minutes."]}}